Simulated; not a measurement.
{"series": "recombinative desorption, as the reaction changes (crystal: GaN; face: (0001); cover of the other sites: H; site: two neighbouring top atoms)", "what_changes": "the reaction", "about": "These values are gathered from the members' own records, and the series may have further members that aren't given here. A pair of members is compared in the methods that have both. The methods disagree on it if two put it in opposite orders, each by more than any stated margin, and it's otherwise too close to tell if one is within that margin. Signs are counted likewise. A percentage is null where the mean size is within the margin. Agreement between methods doesn't show that they're right.", "quantities": [{"quantity": "the barrier from the lowest earlier minimum on the surface to the saddle, in eV", "methods_and_checks": ["Plane-wave PAW DFT on slabs in the DFT code, with no zero-point terms. A learned potential proposed the structures, r²SCAN+rVV10 converged them, and any other method is a single point on those. This sort of step missed our check against measurements. Against 6 measured barriers to the desorption of H₂ from Si, Ge and diamond, and of HCl and HBr from Ge, with zero-point terms added and the lowest of our mechanisms for each, r²SCAN+rVV10 was off by 0.33 eV on average (15% of their mean size), and too high in 4. On the same structures the error was 0.34 eV (15%) in HSE06-D3(BJ), 0.43 eV (19%) in rev-vdW-DF2, 0.49 eV (21%) in RPBE. Of 8 differences over 0.3 eV between those cases, r²SCAN+rVV10 had the right sign in 8, and was off by 0.63 eV (39%) on average. Most of the references rest on desorption peaks with an assumed prefactor, and are uncertain by about 15%. The largest misses, on diamond, are each for one mechanism. RPBE has no dispersion term, so can put a state that dispersion binds, as it does a large adsorbed molecule, far too high. The methods' agreement is therefore also counted without it."], "members": [{"member": "CH₃* + H* → CH₄(g), at two neighbouring top atoms (Ga–CH₃ and Ga–H), with one top atom in four uncovered", "r²SCAN+rVV10": 2.54, "HSE06-D3(BJ)": 2.63, "rev-vdW-DF2": 2.33, "RPBE": 2.37}, {"member": "Cl* + H* → HCl(g), at two neighbouring top atoms (Ga–Cl and Ga–H), with one top atom in four uncovered", "note": "No path was found."}, {"member": "C₂H₅* + H* → C₂H₆(g), at two neighbouring top atoms (Ga–C₂H₅ and Ga–H), with one top atom in four uncovered", "r²SCAN+rVV10": 2.48, "HSE06-D3(BJ)": 2.57, "rev-vdW-DF2": 2.24, "RPBE": 2.21}, {"member": "H* + H* → H₂(g), at two neighbouring top atoms (Ga–H and Ga–H), with one top atom in four uncovered", "r²SCAN+rVV10": 2.55, "HSE06-D3(BJ)": 2.68, "rev-vdW-DF2": 2.41, "RPBE": 2.34}, {"member": "NH₂* + H* → NH₃(g), at two neighbouring top atoms (Ga–NH₂ and Ga–H), with one top atom in four uncovered", "note": "Its own record lists a doubt.", "r²SCAN+rVV10": 1.62, "HSE06-D3(BJ)": 1.69, "rev-vdW-DF2": 1.44, "RPBE": 1.4, "ωB97M-V": 1.89}, {"member": "OH* + H* → H₂O(g), at two neighbouring top atoms (Ga–OH and Ga–H), with one top atom in four uncovered", "r²SCAN+rVV10": 1.65, "HSE06-D3(BJ)": 1.71, "rev-vdW-DF2": 1.44, "RPBE": 1.5, "ωB97M-V": 1.86}, {"member": "SiH₃* + H* → SiH₄(g), at two neighbouring top atoms (Ga–SiH₃ and Ga–H), with one top atom in four uncovered", "note": "Only a later part of the step has a saddle."}], "agreement": {"margin": 0.03, "all methods but RPBE": {"on_each_member's_sign": {"agree": 5, "disagree": 0}, "on_each_pair's_order": {"agree": 8, "disagree": 0, "too_close_to_tell": 2}}, "all methods": {"on_each_member's_sign": {"agree": 5, "disagree": 0}, "on_each_pair's_order": {"agree": 8, "disagree": 0, "too_close_to_tell": 2}}, "HSE06-D3(BJ) against r²SCAN+rVV10": {"on_each_member's_sign": {"agree": 5, "disagree": 0}, "on_each_pair's_order": {"agree": 8, "disagree": 0, "too_close_to_tell": 2}, "mean_difference": 0.088, "mean_absolute_difference_as_percent_of_the_mean_size": 4.1, "mean_absolute_difference_in_changes_between_members_as_percent_of_their_mean_size": 5.8}, "rev-vdW-DF2 against r²SCAN+rVV10": {"on_each_member's_sign": {"agree": 5, "disagree": 0}, "on_each_pair's_order": {"agree": 8, "disagree": 0, "too_close_to_tell": 2}, "mean_difference": -0.196, "mean_absolute_difference_as_percent_of_the_mean_size": 9.0, "mean_absolute_difference_in_changes_between_members_as_percent_of_their_mean_size": 8.4}, "ωB97M-V against r²SCAN+rVV10": {"on_each_member's_sign": {"agree": 2, "disagree": 0}, "on_each_pair's_order": {"agree": 0, "disagree": 0, "too_close_to_tell": 1}, "mean_difference": 0.24, "mean_absolute_difference_as_percent_of_the_mean_size": 14.7, "mean_absolute_difference_in_changes_between_members_as_percent_of_their_mean_size": null}, "RPBE against r²SCAN+rVV10": {"on_each_member's_sign": {"agree": 5, "disagree": 0}, "on_each_pair's_order": {"agree": 8, "disagree": 0, "too_close_to_tell": 2}, "mean_difference": -0.204, "mean_absolute_difference_as_percent_of_the_mean_size": 9.4, "mean_absolute_difference_in_changes_between_members_as_percent_of_their_mean_size": 10.5}}}, {"quantity": "the largest rise on the whole way from the reactants to the products, any desorption included, in eV", "methods_and_checks": ["Plane-wave PAW DFT on slabs in the DFT code, with no zero-point terms. A learned potential proposed the structures, r²SCAN+rVV10 converged them, and any other method is a single point on those. This sort of step missed our check against measurements. Against 6 measured barriers to the desorption of H₂ from Si, Ge and diamond, and of HCl and HBr from Ge, with zero-point terms added and the lowest of our mechanisms for each, r²SCAN+rVV10 was off by 0.33 eV on average (15% of their mean size), and too high in 4. On the same structures the error was 0.34 eV (15%) in HSE06-D3(BJ), 0.43 eV (19%) in rev-vdW-DF2, 0.49 eV (21%) in RPBE. Of 8 differences over 0.3 eV between those cases, r²SCAN+rVV10 had the right sign in 8, and was off by 0.63 eV (39%) on average. Most of the references rest on desorption peaks with an assumed prefactor, and are uncertain by about 15%. The largest misses, on diamond, are each for one mechanism. RPBE has no dispersion term, so can put a state that dispersion binds, as it does a large adsorbed molecule, far too high. The methods' agreement is therefore also counted without it."], "members": [{"member": "CH₃* + H* → CH₄(g), at two neighbouring top atoms (Ga–CH₃ and Ga–H), with one top atom in four uncovered", "r²SCAN+rVV10": 2.54, "HSE06-D3(BJ)": 2.63, "rev-vdW-DF2": 2.33, "RPBE": 2.37}, {"member": "Cl* + H* → HCl(g), at two neighbouring top atoms (Ga–Cl and Ga–H), with one top atom in four uncovered", "note": "No path was found."}, {"member": "C₂H₅* + H* → C₂H₆(g), at two neighbouring top atoms (Ga–C₂H₅ and Ga–H), with one top atom in four uncovered", "r²SCAN+rVV10": 2.48, "HSE06-D3(BJ)": 2.57, "rev-vdW-DF2": 2.24, "RPBE": 2.21}, {"member": "H* + H* → H₂(g), at two neighbouring top atoms (Ga–H and Ga–H), with one top atom in four uncovered", "r²SCAN+rVV10": 2.55, "HSE06-D3(BJ)": 2.68, "rev-vdW-DF2": 2.41, "RPBE": 2.34}, {"member": "NH₂* + H* → NH₃(g), at two neighbouring top atoms (Ga–NH₂ and Ga–H), with one top atom in four uncovered", "note": "Its own record lists a doubt.", "r²SCAN+rVV10": 2.86, "HSE06-D3(BJ)": 2.95, "rev-vdW-DF2": 2.64, "RPBE": 2.05, "ωB97M-V": 3.11}, {"member": "OH* + H* → H₂O(g), at two neighbouring top atoms (Ga–OH and Ga–H), with one top atom in four uncovered", "r²SCAN+rVV10": 2.84, "HSE06-D3(BJ)": 2.87, "rev-vdW-DF2": 2.59, "RPBE": 2.16, "ωB97M-V": 3.07}, {"member": "SiH₃* + H* → SiH₄(g), at two neighbouring top atoms (Ga–SiH₃ and Ga–H), with one top atom in four uncovered", "note": "Only a later part of the step has a saddle."}], "agreement": {"margin": 0.03, "all methods but RPBE": {"on_each_member's_sign": {"agree": 5, "disagree": 0}, "on_each_pair's_order": {"agree": 8, "disagree": 0, "too_close_to_tell": 2}}, "all methods": {"on_each_member's_sign": {"agree": 5, "disagree": 0}, "on_each_pair's_order": {"agree": 2, "disagree": 7, "too_close_to_tell": 1}}, "HSE06-D3(BJ) against r²SCAN+rVV10": {"on_each_member's_sign": {"agree": 5, "disagree": 0}, "on_each_pair's_order": {"agree": 8, "disagree": 0, "too_close_to_tell": 2}, "mean_difference": 0.086, "mean_absolute_difference_as_percent_of_the_mean_size": 3.2, "mean_absolute_difference_in_changes_between_members_as_percent_of_their_mean_size": 18.9}, "rev-vdW-DF2 against r²SCAN+rVV10": {"on_each_member's_sign": {"agree": 5, "disagree": 0}, "on_each_pair's_order": {"agree": 8, "disagree": 0, "too_close_to_tell": 2}, "mean_difference": -0.212, "mean_absolute_difference_as_percent_of_the_mean_size": 8.0, "mean_absolute_difference_in_changes_between_members_as_percent_of_their_mean_size": 23.6}, "ωB97M-V against r²SCAN+rVV10": {"on_each_member's_sign": {"agree": 2, "disagree": 0}, "on_each_pair's_order": {"agree": 0, "disagree": 0, "too_close_to_tell": 1}, "mean_difference": 0.24, "mean_absolute_difference_as_percent_of_the_mean_size": 8.4, "mean_absolute_difference_in_changes_between_members_as_percent_of_their_mean_size": null}, "RPBE against r²SCAN+rVV10": {"on_each_member's_sign": {"agree": 5, "disagree": 0}, "on_each_pair's_order": {"agree": 2, "disagree": 6, "too_close_to_tell": 2}, "mean_difference": -0.428, "mean_absolute_difference_as_percent_of_the_mean_size": 16.1, "mean_absolute_difference_in_changes_between_members_as_percent_of_their_mean_size": 165.1}}}, {"quantity": "the reaction energy, in eV", "methods_and_checks": ["Plane-wave PAW DFT on slabs in the DFT code, with no zero-point terms. A learned potential proposed the structures, r²SCAN+rVV10 converged them, and any other method is a single point on those. This sort of step missed our check against measurements. Against 6 measured barriers to the desorption of H₂ from Si, Ge and diamond, and of HCl and HBr from Ge, with zero-point terms added and the lowest of our mechanisms for each, r²SCAN+rVV10 was off by 0.33 eV on average (15% of their mean size), and too high in 4. On the same structures the error was 0.34 eV (15%) in HSE06-D3(BJ), 0.43 eV (19%) in rev-vdW-DF2, 0.49 eV (21%) in RPBE. Of 8 differences over 0.3 eV between those cases, r²SCAN+rVV10 had the right sign in 8, and was off by 0.63 eV (39%) on average. Most of the references rest on desorption peaks with an assumed prefactor, and are uncertain by about 15%. The largest misses, on diamond, are each for one mechanism. RPBE has no dispersion term, so can put a state that dispersion binds, as it does a large adsorbed molecule, far too high. The methods' agreement is therefore also counted without it."], "members": [{"member": "CH₃* + H* → CH₄(g), at two neighbouring top atoms (Ga–CH₃ and Ga–H), with one top atom in four uncovered", "r²SCAN+rVV10": 2.11, "HSE06-D3(BJ)": 2.28, "rev-vdW-DF2": 1.94, "RPBE": 1.44}, {"member": "Cl* + H* → HCl(g), at two neighbouring top atoms (Ga–Cl and Ga–H), with one top atom in four uncovered", "r²SCAN+rVV10": 3.58, "HSE06-D3(BJ)": 3.72, "rev-vdW-DF2": 3.31, "RPBE": 2.83, "ωB97M-V": 3.85}, {"member": "C₂H₅* + H* → C₂H₆(g), at two neighbouring top atoms (Ga–C₂H₅ and Ga–H), with one top atom in four uncovered", "r²SCAN+rVV10": 2.2, "HSE06-D3(BJ)": 2.37, "rev-vdW-DF2": 1.99, "RPBE": 1.18}, {"member": "H* + H* → H₂(g), at two neighbouring top atoms (Ga–H and Ga–H), with one top atom in four uncovered", "r²SCAN+rVV10": 2.41, "HSE06-D3(BJ)": 2.57, "rev-vdW-DF2": 2.22, "RPBE": 1.98}, {"member": "NH₂* + H* → NH₃(g), at two neighbouring top atoms (Ga–NH₂ and Ga–H), with one top atom in four uncovered", "note": "Its own record lists a doubt.", "r²SCAN+rVV10": 2.86, "HSE06-D3(BJ)": 2.95, "rev-vdW-DF2": 2.64, "RPBE": 2.05, "ωB97M-V": 3.11}, {"member": "OH* + H* → H₂O(g), at two neighbouring top atoms (Ga–OH and Ga–H), with one top atom in four uncovered", "r²SCAN+rVV10": 2.84, "HSE06-D3(BJ)": 2.87, "rev-vdW-DF2": 2.59, "RPBE": 2.16, "ωB97M-V": 3.07}, {"member": "SiH₃* + H* → SiH₄(g), at two neighbouring top atoms (Ga–SiH₃ and Ga–H), with one top atom in four uncovered", "note": "Its own record lists a doubt.", "r²SCAN+rVV10": 2.57, "HSE06-D3(BJ)": 2.85, "rev-vdW-DF2": 2.4, "RPBE": 1.81}], "agreement": {"margin": 0.03, "all methods but RPBE": {"on_each_member's_sign": {"agree": 7, "disagree": 0}, "on_each_pair's_order": {"agree": 19, "disagree": 0, "too_close_to_tell": 2}}, "all methods": {"on_each_member's_sign": {"agree": 7, "disagree": 0}, "on_each_pair's_order": {"agree": 17, "disagree": 3, "too_close_to_tell": 1}}, "HSE06-D3(BJ) against r²SCAN+rVV10": {"on_each_member's_sign": {"agree": 7, "disagree": 0}, "on_each_pair's_order": {"agree": 19, "disagree": 0, "too_close_to_tell": 2}, "mean_difference": 0.149, "mean_absolute_difference_as_percent_of_the_mean_size": 5.6, "mean_absolute_difference_in_changes_between_members_as_percent_of_their_mean_size": 15.3}, "rev-vdW-DF2 against r²SCAN+rVV10": {"on_each_member's_sign": {"agree": 7, "disagree": 0}, "on_each_pair's_order": {"agree": 20, "disagree": 0, "too_close_to_tell": 1}, "mean_difference": -0.211, "mean_absolute_difference_as_percent_of_the_mean_size": 8.0, "mean_absolute_difference_in_changes_between_members_as_percent_of_their_mean_size": 8.0}, "ωB97M-V against r²SCAN+rVV10": {"on_each_member's_sign": {"agree": 3, "disagree": 0}, "on_each_pair's_order": {"agree": 2, "disagree": 0, "too_close_to_tell": 1}, "mean_difference": 0.25, "mean_absolute_difference_as_percent_of_the_mean_size": 8.1, "mean_absolute_difference_in_changes_between_members_as_percent_of_their_mean_size": 5.4}, "RPBE against r²SCAN+rVV10": {"on_each_member's_sign": {"agree": 7, "disagree": 0}, "on_each_pair's_order": {"agree": 18, "disagree": 2, "too_close_to_tell": 1}, "mean_difference": -0.731, "mean_absolute_difference_as_percent_of_the_mean_size": 27.6, "mean_absolute_difference_in_changes_between_members_as_percent_of_their_mean_size": 34.6}}}]}